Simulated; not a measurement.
{"material": "amorphous C₆₅Si₁₇N₁₁H₇ at 2.891 g/cm³", "family": "covalent amorphous films", "design": {"base": "C", "second": "N", "second_percent": 11, "third": "Si", "third_percent": 17, "fourth": "H", "fourth_percent": 7, "packing": 96}, "nominal_atomic_percent": {"C": 65.0, "H": 7.0, "N": 11.0, "Si": 17.0}, "method": "One cell of this glass, which learned potentials quenched from the melt and DFT then relaxed. One cell's values scatter about the glass's. Springs hindered gas molecules from forming while it was hot, and where there is Si they also hinder any O from bonding to C or H. The density is an input. So fast a quench leaves far more dangling bonds than a real film has, and the composition may really crystallise or unmix. VASP then calculated the cells in r²SCAN+rVV10 at one k-point, without spin. A learned potential proposes how the ions follow a strain or a field, and directions in which it slides are pinned. That can leave one cell's modulus a fifth too high. The moduli are Voigt's averages, an upper bound. Neighbours are counted within 0.4 Å of the sum of their covalent radii but not across four-membered rings, and their means are over the atoms other than hydrogen. The mean bond length averages each kind of bond's median, and leaves out bonds to hydrogen. The formation energy is from the elements' crystals and molecules, with no correction. The electrons' responses are plain r²SCAN's. The spectrum is of independent electrons on a finer mesh, with the empty bands raised by HSE06's shift. The index is at 633 nm, from ε∞ in a finite field, with that spectrum's dispersion.", "check_against_measurements": {"summary": "Against measurements on deposited films, at their measured densities, this method's mean error, and its root-mean-square error in a change, were: Young's modulus 15% high and 31% (9 cases, and 4 with no value); index 31% high and 76% (10 cases, and 7 with no value); dielectric constant κ 4% low and 23% (13 cases, and 1 with no value). Over amorphous materials of all sorts, they were 1% high and 2% for 50 bond lengths, and 1% high and 13% for 53 coordination numbers. The index did no better than predicting no change. No formation energy or thermal conductivity was compared.", "properties": {"Young's modulus": {"bar": "missed, with an error in a change of 31%, against a bar of 22% and 143% for predicting no change", "least_change_taken_as_resolved": "37%"}, "dielectric constant κ": {"bar": "missed, with an error in a change of 23%, against a bar of 15% and 40% for predicting no change", "least_change_taken_as_resolved": "27%"}, "mean bond length": {"bar": "missed, with an error in a change of 2.7% among films, against a bar of 2% and 22% for predicting no change", "least_change_taken_as_resolved": "4%"}, "mean coordination number": {"bar": "missed, with an error in a change of 13% (15% among films), against a bar of 10% and 69% for predicting no change", "least_change_taken_as_resolved": "17%"}}, "failed": {"refractive index": "an error in a change of 76%, against a bar of 3.5% and 18% for predicting no change"}}, "caution": "Some of these results are doubtful; see the notes after them.", "atoms_in_the_cell": {"C": 66, "H": 7, "N": 11, "Si": 17}, "density_g_per_cm3": 2.891, "youngs_modulus_gpa": 353.476, "mean_coordination": 3.5, "mean_bond_length_angstrom": 1.627, "formation_energy_ev_per_atom": 0.21, "pressure_gpa": 10.7, "bulk_modulus_gpa": 228.381, "shear_modulus_gpa": 142.296, "hse06_gap_between_levels_at_gamma_ev": 0.614, "failures": ["It gave no response to a field. The electrons didn't reach self-consistency."], "structure_from_the_learned_potential": {"cubic_cell_side_angstrom": 9.368, "positions_angstrom": {"C": [[6.835, 3.335, 6.893], [5.512, 1.984, 2.082], [6.881, 7.226, 9.056], [6.762, 0.855, 6.831], [3.148, 2.835, 4.729], [8.169, 6.108, 1.728], [3.885, 3.981, 4.618], [4.181, 8.076, 3.182], [7.149, 9.072, 6.059], [7.004, 5.229, 0.895], [4.733, 3.838, 3.479], [8.538, 2.105, 3.288], [9.359, 0.288, 0.18], [1.768, 2.053, 6.602], [4.674, 6.226, 0.193], [6.09, 2.975, 1.201], [8.855, 1.781, 0.088], [0.417, 2.066, 7.198], [8.851, 9.25, 8.185], [6.475, 0.995, 2.753], [4.058, 7.62, 0.551], [7.418, 7.504, 2.362], [0.023, 0.633, 7.051], [1.138, 4.024, 5.171], [6.296, 7.703, 7.865], [3.493, 1.848, 3.656], [4.926, 7.158, 5.997], [8.296, 6.877, 8.799], [0.559, 2.357, 3.227], [6.71, 2.001, 4.826], [6.201, 0.713, 4.178], [5.437, 6.104, 2.93], [7.322, 4.663, 8.911], [4.602, 6.762, 3.767], [7.909, 1.108, 2.603], [7.815, 6.619, 4.609], [7.501, 7.879, 6.811], [2.532, 7.583, 0.837], [0.316, 2.67, 8.569], [3.641, 5.11, 5.531], [7.036, 8.929, 4.65], [7.403, 4.333, 6.1], [2.594, 1.467, 0.786], [7.646, 2.83, 4.204], [6.561, 2.095, 6.222], [4.533, 2.567, 2.953], [1.102, 3.545, 3.754], [7.758, 4.173, 4.722], [2.049, 2.932, 5.659], [4.537, 5.981, 8.12], [6.306, 4.238, 1.703], [6.113, 6.429, 0.615], [5.99, 7.079, 1.953], [5.182, 6.877, 7.342], [8.774, 7.842, 7.768], [7.771, 5.526, 6.731], [7.479, 7.783, 3.883], [6.692, 3.566, 8.298], [4.358, 6.326, 5.134], [4.884, 8.105, 1.817], [7.922, 5.598, 8.115], [9.154, 6.641, 0.661], [7.702, 6.675, 5.986], [6.048, 2.598, 9.163], [5.609, 4.714, 2.828], [8.126, 5.329, 4.008]], "H": [[9.173, 3.626, 8.48], [9.112, 2.587, 6.518], [4.219, 5.453, 0.817], [8.658, 2.288, 1.02], [0.051, 7.621, 1.059], [5.391, 8.044, 5.621], [0.211, 4.051, 5.724]], "N": [[3.232, 3.501, 8.428], [8.722, 5.269, 2.726], [1.955, 6.109, 3.252], [1.445, 8.997, 3.18], [2.088, 8.723, 7.843], [1.739, 5.836, 7.883], [0.258, 0.117, 5.883], [4.213, 0.892, 7.75], [1.377, 7.167, 5.541], [1.627, 4.514, 1.014], [3.058, 9.239, 5.397]], "Si": [[2.807, 0.572, 6.885], [1.174, 7.366, 7.204], [7.246, 1.049, 8.673], [1.42, 8.794, 4.912], [1.974, 1.287, 2.635], [1.838, 9.217, 0.12], [4.261, 0.248, 4.251], [1.942, 5.709, 4.921], [1.044, 4.839, 2.562], [8.057, 9.119, 1.47], [1.884, 3.076, 0.072], [1.516, 6.051, 0.213], [4.186, 2.14, 8.921], [4.898, 8.881, 8.543], [2.418, 7.642, 2.654], [5.641, 0.287, 1.183], [3.26, 4.946, 7.447]]}}, "structure_relaxed_by_dft": {"cubic_cell_side_angstrom": 9.368, "positions_angstrom": {"C": [[6.831, 3.321, 6.913], [5.421, 1.996, 2.04], [6.899, 7.259, 9.087], [6.74, 0.839, 6.85], [3.193, 2.81, 4.789], [8.18, 6.107, 1.74], [3.921, 3.956, 4.673], [4.153, 8.057, 3.186], [7.148, 9.078, 6.068], [7.028, 5.236, 0.928], [4.747, 3.834, 3.52], [8.522, 2.032, 3.337], [0.038, 0.314, 0.165], [1.731, 2.081, 6.583], [4.693, 6.202, 0.2], [6.057, 2.994, 1.212], [8.888, 1.806, 0.089], [0.387, 2.09, 7.183], [8.905, 9.263, 8.158], [6.463, 0.94, 2.719], [4.044, 7.59, 0.553], [7.408, 7.501, 2.37], [0.031, 0.659, 7.038], [1.069, 4.023, 5.138], [6.307, 7.717, 7.874], [3.484, 1.868, 3.659], [4.915, 7.167, 6.014], [8.318, 6.891, 8.807], [0.528, 2.336, 3.182], [6.69, 1.989, 4.841], [6.202, 0.709, 4.173], [5.427, 6.105, 2.95], [7.329, 4.671, 8.931], [4.582, 6.77, 3.789], [7.899, 1.089, 2.584], [7.805, 6.609, 4.608], [7.506, 7.877, 6.826], [2.522, 7.56, 0.819], [0.326, 2.693, 8.554], [3.622, 5.117, 5.542], [7.035, 8.925, 4.651], [7.377, 4.329, 6.107], [2.653, 1.454, 0.737], [7.637, 2.803, 4.227], [6.538, 2.093, 6.246], [4.525, 2.577, 2.977], [1.027, 3.499, 3.73], [7.736, 4.163, 4.73], [2.024, 2.94, 5.62], [4.55, 5.982, 8.133], [6.33, 4.237, 1.735], [6.126, 6.431, 0.638], [5.979, 7.09, 1.966], [5.212, 6.866, 7.353], [8.791, 7.852, 7.761], [7.744, 5.526, 6.74], [7.483, 7.783, 3.874], [6.713, 3.564, 8.323], [4.34, 6.339, 5.152], [4.841, 8.088, 1.826], [7.918, 5.613, 8.13], [9.164, 6.648, 0.679], [7.689, 6.669, 5.989], [6.057, 2.609, 9.19], [5.612, 4.722, 2.854], [8.126, 5.326, 4.014]], "H": [[9.21, 3.665, 8.479], [9.065, 2.609, 6.516], [4.238, 5.409, 0.806], [8.733, 2.301, 1.043], [0.099, 7.617, 1.08], [5.363, 8.068, 5.639], [0.206, 4.077, 5.784]], "N": [[3.273, 3.487, 8.408], [8.763, 5.284, 2.75], [1.991, 6.081, 3.241], [1.437, 9.012, 3.144], [2.132, 8.698, 7.819], [1.749, 5.833, 7.865], [0.288, 0.165, 5.851], [4.228, 0.88, 7.706], [1.371, 7.168, 5.505], [1.659, 4.503, 0.986], [3.036, 9.253, 5.368]], "Si": [[2.802, 0.585, 6.861], [1.178, 7.366, 7.175], [7.278, 1.056, 8.713], [1.4, 8.804, 4.88], [1.984, 1.301, 2.561], [1.854, 9.206, 0.088], [4.254, 0.248, 4.247], [1.93, 5.693, 4.919], [1.094, 4.805, 2.543], [8.025, 9.127, 1.37], [1.909, 3.065, 0.038], [1.52, 6.045, 0.199], [4.218, 2.114, 8.913], [4.865, 8.884, 8.572], [2.394, 7.631, 2.635], [5.551, 0.311, 1.225], [3.26, 4.939, 7.444]]}}, "notes_on_the_results": {"known_limit": "A later test found that the cells of amorphous C₆₅Si₁₇N₁₁H₇ at 2.891 g/cm³ (a packing of 96) have partly unmixed. On average, C is 86% of the atoms in a cell's richer half and 41% in the other, where a random mix would give about 73% and 57%. The means over the cells may therefore depend on their size, and needn't be a uniform film's. "}, "run_times": ["melt and quenches on learned NEPs in LAMMPS, and an anneal on PET-MAD-S 1.6, 6 runs (101 to 108 atoms): 5,092 to 5,454 s each on 4 vCPUs (AMD EPYC).", "r²SCAN+rVV10 relaxation in VASP, 6 runs (101 to 108 atoms): 222 to 753 s each on 16 vCPUs (AMD EPYC, Intel Xeon).", "r²SCAN response to a field in VASP (103 atoms): 1,079 s on 16 vCPUs (AMD EPYC).", "r²SCAN+rVV10 force constants in VASP (103 atoms): 549 s on 16 vCPUs (AMD EPYC).", "r²SCAN+rVV10 elastic constants in VASP, 6 runs (101 to 108 atoms): 360 to 681 s each on 16 vCPUs (AMD EPYC, Intel Xeon).", "HSE06 levels in VASP, 4 runs (101 to 108 atoms): 45 to 105 s each on 16 vCPUs (AMD EPYC, Intel Xeon).", "r²SCAN optical spectrum in VASP, 4 runs (101 to 108 atoms): 204 to 394 s each on 16 vCPUs (AMD EPYC, Intel Xeon).", "r²SCAN response to a field in VASP, with no result, 3 runs: 48 to 3,391 s each on 16 vCPUs (AMD EPYC)."]}